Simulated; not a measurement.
{"step": "Ga–O + HCl → Ga–Cl + H–O", "site": "one of the stack's own Ga–O bonds", "place": "0.0 Å into the β-Ga₂O₃ from interface 1, β-Ga₂O₃(-201) under amorphous SiO₂", "stack": "amorphous SiO₂ on β-Ga₂O₃(-201)", "series": ["the reactions of one bond (at Ga58–O185, one of the stack's own Ga–O bonds) in a stack of amorphous SiO₂ on β-Ga₂O₃(-201), by the reagent"], "model": "The clean cell has 249 atoms and is 10.6 × 10.6 Å in the plane. It repeats 14 Å of β-Ga₂O₃ and 13 Å of amorphous SiO₂, with no vacuum. The periodic stack has 14 Å of β-Ga₂O₃(-201), at its own lattice, and 13 Å of amorphous SiO₂, with two abrupt interfaces and no hydrogen. The glass was melted and quenched between the crystal's faces, with springs to keep the crystal whole, on the learned potential NEP89, and then annealed on the learned potential PET-MAD, while a restraint kept the layers from polarising along the normal. This one was chosen from 8 that r²SCAN relaxed, by their energies, gaps, built-in fields and odd coordinations. r²SCAN aged it by keeping whichever of 210 local disturbances lowered it, and relaxed its atoms and its period. In r²SCAN its highest filled orbital is a tail state, mostly on one O atom. It is one model of many possible local structures. In HSE06 the clean stack has filled states on O up to 0.4 eV over the crystal's valence edge, which can take a hole from a defect.", "method": "Plane-wave PAW DFT in our DFT code, with waves that fade out about a cutoff of 510 eV and end at 561, the one k-point (¼, ¼, ¼) and 0.01 eV of Gaussian smearing. A model of springs sketched routes for this step, with its possible partners and the sides from which they meet. PET-MAD and another learned potential followed those, and proposed 2 routes. The meta-GGA r²SCAN took a single point at each one's top, and relaxed the ends of each, with all atoms free in a fixed lattice. It ran a climbing-image nudged elastic band of five inner images on 1 of them. That path dipped under an end, so it was run again from the dip. The screened hybrid HSE06 then relaxed that route's ends and band again. The values in the double range-separated hybrid HISS are single points on HSE06's structures. The values in r²SCAN+rVV10 and the GGA RPBE are single points on r²SCAN's structures. The periodic images of each stage's fitted dipole are removed by this study's own model of layered dielectrics. Every functional's start, top and end were solved with a search for lower electronic states. This is one step at one site of one model, and another mechanism can be lower. The energies have no vibrations, tunnelling or temperature.", "known_errors": "Against 10 measured activation energies of H₂'s reaction with dangling bonds and of the H's loss, with zero-point terms, HSE06 was 0.35 eV off on average (16% of their size). That missed our marks, but beat predicting no change between like cases. The others' mean misses were: HISS 0.36 eV (17%), r²SCAN 0.39 eV (18%). At the Si and Ge of a channel, its barriers counted from H₂ in the gas were on average 0.33 eV too low (21%), and its energies to free an H atom 0.48 eV too high (18%). Some of the measured barriers count from H₂ dissolved in the oxide, which could move that first error by 0.1 eV (6%) either way. Those are all in Si, SiGe, SiC or SiO₂, and no other material's, passivant's or step's energy was checked. In 162 cases drawn at random, a wider search from another seed found a top over 0.1 eV lower in r²SCAN for 11, by up to 1.05 eV (65% of its barrier). In 124 cases, VASP's r²SCAN barrier on the same structures differed by 0.01 eV on average (0.9%).", "notes": ["In HSE06 and r²SCAN no part of the molecule ends on the bond's own Ga58."], "conventions": "The reaction energy is the end's less the start's. Each is this route's own local minimum, with the reactants or the products side by side, and their lowest form can lie well under it. Atoms keep their numbers in the clean stack, but for added ones and the site's own H, which follow those, and z runs across the layers. Each near atom is given in one periodic image, so a bond may cross the cell's edge. An IAO charge is an atom's charge in our DFT code's intrinsic atomic orbitals.", "bonds_in_HSE06": {"broken": ["Ga57–O185", "Ga58–O185", "Cl250–H251"], "formed": ["Ga57–Cl250", "O185–H251"]}, "barrier_eV": {"HSE06": 1.39, "HISS": 1.48, "r²SCAN": 1.4, "r²SCAN+rVV10": 1.4, "RPBE": 1.44}, "reverse_barrier_eV": {"HSE06": 1.62, "HISS": 1.73, "r²SCAN": 1.58, "r²SCAN+rVV10": 1.58, "RPBE": 1.64}, "reaction_energy_eV": {"HSE06": -0.23, "HISS": -0.24, "r²SCAN": -0.18, "r²SCAN+rVV10": -0.18, "RPBE": -0.2}, "eV over the neutral site alone and HCl in the gas": {"start": {"HSE06": 0.69, "HISS": 0.55, "r²SCAN": 0.4, "r²SCAN+rVV10": 0.06, "RPBE": 1.38}, "top": {"HSE06": 2.08, "HISS": 2.04, "r²SCAN": 1.81, "r²SCAN+rVV10": 1.46, "RPBE": 2.83}, "end": {"HSE06": 0.46, "HISS": 0.31, "r²SCAN": 0.22, "r²SCAN+rVV10": -0.12, "RPBE": 1.19}}, "agreement_of_the_functionals": {"spread_of_the_barrier": "0.09 eV, or 6% of HSE06's barrier", "all_give_the_reaction_energy_one_sign": true}, "paths": {"HSE06": {"distance_along_it_angstrom": [0.0, 1.36, 2.49, 3.92, 5.46, 6.57, 7.52], "uncorrected_energy_eV": [0.0, 0.18, 0.3, 0.64, 1.39, -0.08, -0.23], "lengths_angstrom": {"Ga57–O185": [1.95, 1.95, 1.95, 1.97, 2.19, 2.34, 2.52], "Ga57–Cl250": [3.42, 3.54, 3.35, 2.81, 2.34, 2.2, 2.2], "Ga58–O185": [2.13, 2.13, 2.14, 2.12, 2.14, 2.29, 2.49], "Ga58–Cl250": [3.93, 4.02, 3.93, 3.48, 3.11, 3.24, 3.26], "O185–H251": [4.52, 4.28, 3.81, 2.72, 1.46, 0.97, 0.98], "Cl250–H251": [1.29, 1.29, 1.27, 1.3, 1.45, 2.67, 3.03]}}, "r²SCAN": {"distance_along_it_angstrom": [0.0, 1.46, 2.52, 3.91, 5.42, 6.37, 7.44], "uncorrected_energy_eV": [0.0, 0.2, 0.32, 0.64, 1.4, 0.1, -0.18], "lengths_angstrom": {"Ga57–O185": [1.95, 1.95, 1.95, 1.98, 2.17, 2.28, 2.48], "Ga57–Cl250": [3.4, 3.51, 3.33, 2.83, 2.35, 2.23, 2.21], "Ga58–O185": [2.14, 2.14, 2.14, 2.13, 2.16, 2.26, 2.49], "Ga58–Cl250": [3.92, 4.01, 3.92, 3.49, 3.1, 3.21, 3.26], "O185–H251": [4.54, 4.23, 3.8, 2.71, 1.45, 0.98, 0.98], "Cl250–H251": [1.29, 1.3, 1.27, 1.3, 1.47, 2.51, 3.04]}}}, "hydrogen's_vibrations_in_r²SCAN": {"moving_atoms_with_all_others_held": ["H251"], "harmonic_modes_per_cm": {"start": [300, 493, 2795], "top": ["702i", 959, 1292], "end": [672, 1055, 3320]}, "zero_point_energy_to_add_eV": {"barrier": {"H": -0.083, "D": -0.059}, "reverse_barrier": {"H": -0.173, "D": -0.123}, "reaction_energy": {"H": 0.09, "D": 0.064}}}, "rates": {"about": "Estimates as (kT/h) exp(−barrier/kT), with any zero-point term above, and with no entropy or tunnelling. They are for atoms that already lie as at that end, so the supply of a reactant isn't in them. A barrier under 0.15 eV has none, nor has a path with no top between its ends, or an end that is held or that lies over a dip. The isotope ratio is from the harmonic partition functions of the modes above. An error of 0.1 eV is a factor of 18 at 125 °C, and of 6 at 400 °C.", "forward at 125 °C": {"log10_per_second": {"HSE06": -3.6, "HISS": -4.8, "r²SCAN": -3.8, "r²SCAN+rVV10": -3.8, "RPBE": -4.3}, "spread_in_decades": 1.2, "rate_over_that_with_D_for_every_moving_H": 2.7}, "forward at 400 °C": {"log10_per_second": {"HSE06": 3.4, "HISS": 2.7, "r²SCAN": 3.3, "r²SCAN+rVV10": 3.3, "RPBE": 3.0}, "spread_in_decades": 0.7, "rate_over_that_with_D_for_every_moving_H": 2.0}, "reverse at 125 °C": {"log10_per_second": {"HSE06": -5.4, "HISS": -6.8, "r²SCAN": -4.9, "r²SCAN+rVV10": -4.9, "RPBE": -5.7}, "spread_in_decades": 1.9, "rate_over_that_with_D_for_every_moving_H": 4.7}, "reverse at 400 °C": {"log10_per_second": {"HSE06": 2.3, "HISS": 1.5, "r²SCAN": 2.6, "r²SCAN+rVV10": 2.6, "RPBE": 2.2}, "spread_in_decades": 1.1, "rate_over_that_with_D_for_every_moving_H": 2.6}}, "electrons_in_HSE06": {"gap of β-Ga₂O₃, eV": 4.19, "start": {"iao_charges": {"Cl250": -0.15, "H251": 0.24, "Ga58": 1.15, "O185": -0.83}, "localised orbitals over the valence edge of β-Ga₂O₃": [{"eV": 0.13, "spin": "both", "filling": 1.0, "largest_shares": {"Cl250": 0.32, "O145": 0.23, "O121": 0.08}}, {"eV": 0.65, "spin": "both", "filling": 1.0, "largest_shares": {"Cl250": 0.36, "O125": 0.36, "O196": 0.06, "O112": 0.06}}]}, "top": {"iao_charges": {"Cl250": -0.08, "H251": 0.29, "Ga58": 1.14, "O185": -0.83}, "localised orbitals over the valence edge of β-Ga₂O₃": [{"eV": 0.39, "spin": "both", "filling": 1.0, "largest_shares": {"O145": 0.27, "Cl250": 0.21, "O110": 0.12, "O121": 0.11}}]}, "end": {"iao_charges": {"Cl250": -0.28, "H251": 0.41, "Ga58": 1.15, "O185": -0.78}, "localised orbitals over the valence edge of β-Ga₂O₃": [{"eV": 0.5, "spin": "both", "filling": 1.0, "largest_shares": {"Cl250": 0.44, "O125": 0.2}}, {"eV": 0.9, "spin": "both", "filling": 1.0, "largest_shares": {"Cl250": 0.55, "O145": 0.16, "O205": 0.09}}]}}, "ends_in_HSE06": {"start": [{"atom": "Cl250", "bonds_angstrom": {"H251": 1.286}}, {"atom": "H251", "bonds_angstrom": {"Cl250": 1.286}}, {"atom": "Ga58", "bonds_angstrom": {"O203": 1.82, "O145": 1.845, "O138": 1.881, "O149": 1.911, "O185": 2.134}}, {"atom": "O185", "bonds_angstrom": {"Si152": 1.645, "Ga57": 1.949, "Ga58": 2.134}, "bond_angles_degrees": [86.6, 118.2, 126.9]}], "end": [{"atom": "Cl250", "bonds_angstrom": {"Ga57": 2.196}}, {"atom": "H251", "bonds_angstrom": {"O185": 0.977}}, {"atom": "Ga58", "bonds_angstrom": {"O203": 1.816, "O145": 1.823, "O149": 1.855, "O138": 1.871}, "bond_angles_degrees": [95.6, 96.8, 103.2, 104.4, 118.3, 134.4]}, {"atom": "O185", "bonds_angstrom": {"H251": 0.977, "Si152": 1.664}, "bond_angles_degrees": [116.0]}]}, "near_atoms_in_HSE06_angstrom": {"start": {"H251": [-2.61, 2.06, -0.77], "Cl250": [-1.63, 2.23, 0.04], "O185": [0.61, -1.12, -0.79], "O198": [-0.45, -0.44, 1.86], "Ga57": [0.71, 0.54, -1.8], "O203": [-1.96, -1.66, 0.1], "Ga58": [-1.36, -1.33, -1.59], "Si171": [-1.96, -0.94, 1.5], "O145": [-1.03, 0.34, -2.29], "O205": [0.5, 1.98, 1.75], "Si152": [1.63, -2.4, -0.89], "O132": [1.91, -0.33, -2.84], "O196": [-3.01, 0.3, 1.67], "O246": [2.99, -1.75, -0.26], "O144": [1.06, 2.35, -2.01], "Si181": [1.69, 2.9, 1.15], "O138": [-0.38, -2.52, -2.67], "O235": [1.01, -3.72, -0.15], "O149": [-3.1, -1.7, -2.3], "Ga52": [1.23, -1.94, -3.69], "Ga48": [-2.06, 1.47, -3.47], "O129": [2.21, -3.03, -2.35], "O125": [-1.67, 3.19, -2.64], "O121": [-3.77, 1.05, -2.63], "Ga59": [-3.65, -3.3, -1.71], "O222": [-3.28, 4.47, 1.18]}, "top, those over 0.1 Å from the start": {"H251": [0.0, 0.0, 0.0], "Cl250": [-0.64, 1.29, -0.16], "O198": [-0.45, -0.46, 2.02], "Ga57": [0.61, 0.66, -2.03], "O145": [-1.03, 0.17, -2.63], "O205": [0.52, 2.05, 2.09], "O196": [-2.94, 0.38, 1.69], "O144": [1.06, 2.43, -2.23], "Si181": [1.65, 2.88, 1.24], "O222": [-3.26, 4.39, 1.11]}, "end, those over 0.1 Å from the start": {"H251": [0.5, -1.17, 0.39], "Cl250": [-0.78, 1.52, -0.21], "O185": [0.68, -1.38, -0.55], "O198": [-0.36, -0.53, 1.88], "Ga57": [0.53, 0.8, -1.82], "Ga58": [-1.52, -1.28, -1.71], "O145": [-1.01, 0.2, -2.64], "O205": [0.6, 1.96, 2.07], "Si152": [1.75, -2.63, -0.82], "O132": [1.79, -0.28, -2.64], "O196": [-2.92, 0.34, 1.65], "O246": [3.1, -1.94, -0.21], "O144": [1.06, 2.49, -2.28], "Si181": [1.7, 2.8, 1.21], "O235": [1.17, -3.96, -0.11], "O149": [-3.2, -1.68, -2.37], "Ga52": [1.14, -1.84, -3.61], "O222": [-3.18, 4.33, 1.14]}}, "in_a_second_code_eV": {"about": "r²SCAN single points on the same structures, over the start and uncorrected.", "VASP 6.6.1": {"top": 1.41, "end": -0.18}, "our DFT code": {"top": 1.4, "end": -0.18}}, "run_times": ["r²SCAN relaxation in our DFT code (249 atoms): 51 s on 16 vCPUs (AMD EPYC).", "r²SCAN single point with a search for lower states in our DFT code (249 atoms): 101 s on 16 vCPUs (AMD EPYC).", "searches for saddles and their ends with a learned potential, and not DFT (251 atoms): 22 s on one shared H100.", "r²SCAN single point in our DFT code, 2 runs (251 atoms): 85 to 88 s each on 16 vCPUs (AMD EPYC 9755, Intel Xeon 6975P-C).", "r²SCAN relaxation of a reaction's end in our DFT code (251 atoms): 94 s on 16 vCPUs (AMD EPYC).", "r²SCAN relaxation of a reaction's end in our DFT code, 5 runs (251 atoms): 10 to 12 s each on one H100.", "search of the reaction's routes with the learned potential PET-MAD (251 atoms): 943 s on 16 vCPUs (AMD EPYC).", "r²SCAN elastic band in our DFT code, 2 runs (251 atoms): 46 s each on one H100.", "r²SCAN single point with a search for lower states in our DFT code, 3 runs (251 atoms): 12 s each on one H100.", "HSE06 relaxation in our DFT code (249 atoms): 293 s on 16 vCPUs (AMD EPYC).", "HSE06 single point with a search for lower states in our DFT code (249 atoms): 37 s on one H200.", "HSE06 relaxation of a reaction's end in our DFT code, 2 runs (251 atoms): 16 to 17 s each on one H100.", "HSE06 elastic band in our DFT code (251 atoms): 112 s on one H100.", "HSE06 single point with a search for lower states in our DFT code, 3 runs (251 atoms): 37 to 38 s each on one H100.", "HISS single point with a search for lower states in our DFT code, 4 runs (249 to 251 atoms): 54 to 61 s each on one H100.", "RPBE single point with a search for lower states in our DFT code, 3 runs (251 atoms): 11 s each on one H100.", "RPBE single point with a search for lower states in our DFT code (249 atoms): 153 s on 16 vCPUs (Intel Xeon).", "r²SCAN+rVV10 single point with a search for lower states in our DFT code, 3 runs (251 atoms): 12 to 13 s each on one H100.", "r²SCAN+rVV10 single point with a search for lower states in our DFT code (249 atoms): 170 s on 16 vCPUs (Intel Xeon).", "r²SCAN displacements of hydrogen in our DFT code, 3 runs (251 atoms): 302 to 366 s each on 16 vCPUs (AMD EPYC 9755)."]}